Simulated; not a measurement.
{"formula": "LiCu3Br4", "space_group": "I-42m", "property": "orbital make-up of the electronic states", "method": {"name": "r²SCAN, with Löwdin's projections of the states", "program": "our DFT code", "known_error": "In our tests on 61 crystals, our DFT code and VASP agreed within 0.05 eV on a centre and 1 point on a share nine times in ten, but another choice of orbitals often changes a share by 10 to 60% of itself, and typically moves a centre by 0.1 eV, or by 0.3 for an early metal's d and 0.7 for a metal's p."}, "notes": ["Our DFT code projects the states on free atoms' orbitals, made orthogonal by Löwdin's method, and our own script averages over energy, so counts and shares are approximate.", "A shell's centre is the mean energy of the middle 80% of its filled states, over all its element's atoms, and its marks are the means around their 10% and 90% points. Its count includes its share of the bonds, so a formally empty shell has one too.", "Energies are from the valence-band top, and states are counted down to −12 eV, or −17 for Br 4p. A shell may have gaps between its marks, so its centre is a mean and needn't be a level. Weight in a distant band can pull a mark far out, and the centre too.", "The shares of the highest filled and the lowest empty state are means over any states that are degenerate with them. Those within 0.3 eV can differ, since a flatter band nearby can outweigh that state.", "These states are calculated without spin–orbit coupling, which would split Br 4p.", "The remaining notes are on the crystal's structure and ground state.", "r²SCAN binds monovalent Cu in halides too weakly against divalent Cu and the metal, by 0.3 to 0.5 eV for each Cu atom in our tests against measurement. So it makes the real CuCl, CuBr and CuI unstable, and halides with less Cu too stable.", "r²SCAN puts Cu's and Ag's filled d levels too high, so such a compound's gap is typically 1 to 2 eV too narrow, and can close."], "caution": "Some of these results are doubtful; see the notes after them.", "values": {"filled_shells": {"Cu 3d": {"electrons_per_atom": 9.9, "centre_eV": -1.08, "lower_mark_eV": -2.7, "upper_mark_eV": -0.5}, "Br 4p": {"electrons_per_atom": 5.6, "centre_eV": -4.47, "lower_mark_eV": -5.7, "upper_mark_eV": -2.0}}, "shares_within_0.3_eV_of_the_valence_band_top_percent": {"Cu 3d": 73, "Br 4p": 25, "the rest": 2}, "shares_within_0.3_eV_of_the_conduction_band_bottom_percent": {"Br 4p": 6, "Cu 3d": 1, "the rest": 93}, "shares_of_the_highest_filled_state_percent": {"Cu 3d": 70, "Br 4p": 30, "the rest": 1}, "shares_of_the_lowest_empty_state_percent": {"Br 4p": 2, "Cu 3d": 1, "the rest": 98}}, "structure": {"cell": {"a": 5.7, "c": 11.398}, "sites": [["Li", "2a", 0, 0, 0], ["Cu", "2b", 0, 0, 0.5], ["Cu", "4d", 0, 0.5, 0.25], ["Br", "8i", 0.2449, 0.2449, 0.3727]], "relaxed_in": "r²SCAN", "starting_structure": "a calculated one from the Alexandria database"}, "ground_state": {"method": "r²SCAN", "program": "our DFT code", "energy_above_hull_meV_per_atom": 40, "magnetic_order": "none"}, "notes_on_the_results": {"notes": ["The rest of the states lies in shells that aren't named, such as most elements' outer s, or in no orbital, as between the atoms. At the conduction-band bottom it is so large that the named shells are a poor description. Most metals' empty p shells aren't projected on, so their neighbours' counts and shares take in part of that weight."]}, "run_times": {"this_property": ["Our DFT code, r²SCAN single point with density of states (8 atoms, 5×5×5 k-mesh, 11×11×11 k-mesh for the density of states): 8 s on 16 vCPUs (AMD EPYC)."]}}